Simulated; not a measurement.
{"formula": "ScCr6Ge6", "space_group": "Amm2", "property": "Bader charges", "method": {"name": "r²SCAN, with Bader's analysis of the density", "program": "our DFT code", "known_error": "In our tests on over 100 crystals, our DFT code's and VASP's mean charges of an element differed by 0.01 e in the median, and by about 0.3 e at most, in perchlorates, where our DFT code's match a calculation with all the electrons."}, "notes": ["Sites are numbered by element in the order of the structure's list, and are given only where an element's atoms differ by 0.05 e or more.", "A Bader charge is not an oxidation state: in a salt it's usually smaller, and in an alloy it also counts how the atoms share the space.", "Our own script averages the atoms' charges, and gives any maximum of the density on a bond between two like atoms of a non-metal or metalloid to those atoms.", "Electrons between the atoms, as in an electride, count as an atom's unless the density has a maximum there.", "The remaining notes are on the crystal's structure and ground state.", "r²SCAN can give a metal moments that are too large, or that the real one lacks, and can choose the wrong order.", "r²SCAN's large moments on Cr made several metals' volumes over 5% too large in our tests."], "caution": "The crystal's structure or ground state is in some doubt; see the notes after the results.", "values": {"mean_charges_e": {"Sc": 1.57, "Cr": 0.49, "Ge": -0.75}, "charges_of_unlike_sites_e": {"Ge1": -0.66, "Ge2": -1.07, "Ge3": -0.53}, "mean_basin_volumes_Å3": {"Sc": 11.5, "Cr": 11.9, "Ge": 19.2}}, "structure": {"cell": {"a": 8.241, "b": 9.246, "c": 5.19}, "sites": [["Sc", "2a", 0, 0, 0], ["Cr", "4c", 0.2519, 0, 0.4785], ["Cr", "8f", 0.2491, 0.2433, 0.2612], ["Ge", "4c", 0.3419, 0, 0.9791], ["Ge", "4d", 0, 0.1608, 0.5095], ["Ge", "4e", 0.5, 0.1647, 0.5141]], "relaxed_in": "r²SCAN", "starting_structure": "a calculated one from the Materials Project"}, "ground_state": {"method": "r²SCAN", "program": "our DFT code", "energy_above_hull_meV_per_atom": 0, "magnetic_order": "antiferromagnetic"}, "notes_on_the_results": {"notes": ["The remaining notes are on the crystal's structure and ground state.", "The crystal's relaxation began in space group P6/mmm with 13 atoms in the primitive cell, and didn't keep that symmetry.", "A non-collinear magnetic order, of which none was calculated, is likely to be lower."]}, "run_times": {"this_property": ["Our DFT code, r²SCAN single point with Bader charges (26 atoms, 224 k-points, spin-polarised): 1.7 min on 16 vCPUs (AMD EPYC)."]}}